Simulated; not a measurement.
{"formula": "SrCaZnIn", "space_group": "F-43m", "property": "surface energy and work function", "of": {"face": "(1 0 0)", "termination": "half a plane of SrCa, with ZnIn at 1.94 Å beneath it as cut"}, "method": {"name": "r²SCAN on a slab", "program": "dft", "known_error": "In our r²SCAN tests, work functions were 0.2 eV too low on average and up to 0.7 (37 faces of 16 crystals), and five elements' mean surface energies within 21% of measurement; compounds' are untested."}, "notes": ["The surface stress is rough: in our test on one face of a metal, it went from 0.8 to 1.9 N/m with the mesh and the thickness.", "The cut leaves half of one plane on each side, and a face that ends in a whole plane can have very different values.", "The slab is bare and stoichiometric. A learned potential (PET-OMat) chose its cut and starting positions, from which r²SCAN relaxed it, with its middle held. A reconstruction may have been missed, and no other thickness was tried."], "values": {"surface_energy_J_per_m2": 0.9, "work_function_eV": 2.72, "tensile_surface_stress_averaged_over_directions_N_per_m": 1.2, "outer_atoms_move_out_from_slab_middle_A": {"Sr": -0.45, "Ca": -0.07}}, "structure": {"cell": {"a": 7.751}, "sites": [["Sr", "4a", 0, 0, 0], ["Ca", "4b", 0.5, 0.5, 0.5], ["Zn", "4c", 0.25, 0.25, 0.25], ["In", "4d", 0.75, 0.75, 0.75]], "relaxed_in": "r²SCAN", "starting_structure": "a calculated one from the Alexandria database", "slab": {"atoms": 32, "thickness_A": 15.5, "surface_cell": {"a": 7.75, "b": 7.75, "gamma": 90.0}}}, "ground_state": {"method": "r²SCAN", "program": "dft", "energy_above_hull_meV_per_atom": 57, "magnetic_order": "none"}, "notes_on_the_results": {"notes": ["Relaxing forms new Zn–In bonds of 2.85 Å.", "The cut breaks 13.3 Sr–Ca (3.88 Å), 6.7 Ca–In (3.36 Å), 6.7 Ca–Zn (3.36 Å), 6.7 Sr–In (3.36 Å) and 6.7 Sr–Zn (3.36 Å) bonds per nm², for the two new faces together.", "Another cut of this face gives 0.89 J/m², as the mean of its two sides.", "Another cut of this face gives 0.84 J/m², as the mean of its two sides."]}, "run_times": {"this_property": ["The learned potential PET-OMat, first guess at the structure, which DFT may not use (4 atoms): 7 s on 4 vCPUs (Intel Xeon).", "The learned potential PET-OMat, screening and relaxations of candidate slabs, 3 runs (at most 112 atoms): from 29 s (1 face) to 3.0 min (9 faces) on 16 vCPUs (AMD EPYC), summing to 4.0 min.", "r²SCAN relaxation in a fixed cell, 6 runs (cell with vacuum): from 14 s (12 atoms, 49 k-points, 5 steps) to 10 min (32 atoms, 28 k-points, 20 steps) on 16 vCPUs (Intel Xeon), summing to 15 min.", "r²SCAN single point, 5 runs: from 22 s (16 atoms, 100 k-points, cell with vacuum) to 69 s (32 atoms, 50 k-points, cell with vacuum) on 16 vCPUs, summing to 3.9 min.", "r²SCAN single point, 6 runs: from 47 s (12 atoms, 100 k-points, cell with vacuum) to 2.0 min (4 atoms, 1,680 k-points) on 4 vCPUs (Intel Xeon), summing to 7.6 min.", "Together these used 6.6 vCPU-hours.", "These runs were for 6 cuts of its faces together."]}}